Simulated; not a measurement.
{"title": "Ligand's substitution by a radical, on α-cristobalite SiO₂(101) with 4.9 single silanols per nm²: first HfCl₄ binds at O–H and loses Cl as HCl; and in this step the radical O replaces the grafted group's Cl, which leaves as a radical", "sort": "ligand's substitution by a radical", "process": "Steps of this sort occur in a plasma's half-cycle of atomic layer deposition. These molecules and this surface are one of many combinations that were calculated for comparison, and need not be a working process.", "equation": "O–HfCl₃* + O → O–HfOCl₂* + Cl", "notation": "A star marks what is bound to the surface. The atoms before a grafted atom count the surface's hydrogens that its ligands have taken, and it may be bonded to more.", "surface": "α-cristobalite SiO₂(101) with 4.9 single silanols per nm², carrying the product of O–H* + HfCl₄ → O–HfCl₃* + HCl. Its Hf atom is bonded to one O and one OH of the face's own", "molecules": ["HfCl₄, hafnium tetrachloride", "O, oxygen atom"], "series": [{"series": "on several surfaces: first HfCl₄ binds at X–H and loses Cl as HCl; and in this step the radical O replaces the grafted group's Cl, which leaves as a radical", "what_changes": "the surface", "here": "α-cristobalite SiO₂(101) with 4.9 single silanols per nm²"}, {"series": "on α-cristobalite SiO₂(101) with 4.9 single silanols per nm²: first MCl₄ binds at O–H and loses Cl as HCl; and in this step the radical O replaces the grafted group's Cl, which leaves as a radical", "what_changes": "the central atom M", "here": "Hf"}, {"series": "on α-cristobalite SiO₂(101) with 4.9 single silanols per nm²: first HfL₄ binds at O–H and loses L as HL; and in this step the radical O replaces the grafted group's L, which leaves as a radical", "what_changes": "the ligand L", "here": "Cl"}, {"series": "on α-cristobalite SiO₂(101) with 4.9 single silanols per nm²: first HfCl₄ binds at O–H and loses Cl as HCl; and in this step the radical R replaces the grafted group's Cl, which leaves as a radical", "what_changes": "the radical R", "here": "O"}], "method": {"slab": "The slab was cut from the bulk crystal, with two sheets of tetrahedra. Its lowest layers are held at the bulk's places, and their cut bonds are capped with H. Its top was annealed with the learned potential PET-MAD-S 1.6, and r²SCAN+rVV10 then chose among several forms. The cell has r²SCAN+rVV10's own lattice constants. For this record DFT relaxed all but the 40 held atoms of the slab's 115 (HfSi₃₂H₁₅O₆₄Cl₃), in a periodic cell of 12.86 by 12.86 Å at 99° (1.63 nm²) that is 25 Å high.", "dft": "Plane-wave PAW DFT in our DFT code, with a cutoff of 540 eV (around which the plane waves fade out), the Γ point alone, Gaussian smearing of 0.01 eV and a dipole correction. Each gas is one molecule in a box, at the same cutoff. Structures were converged on r²SCAN+rVV10's own forces, to 0.03 eV/Å unless a doubt says otherwise, by our optimiser, in which a learned potential only chooses the next point. Each energy is then a single point with a search for lower electronic states, magnetic ones included. The values in HSE06-D3(BJ), rev-vdW-DF2, RPBE and ωB97M-V are such single points on r²SCAN+rVV10's structures, and not those methods' own minima or saddles. RPBE has no dispersion term, so can put a state that dispersion binds, as it does a large adsorbed molecule, far too high.", "search": "Paths were searched with the potential PET-MAD (PET-MAD-S 1.6, learned from r²SCAN without spin), with D3(BJ) added. From 3 choices of reacting atoms it relaxed 160 poses with the bonds half made, tried to climb from 0 of them to saddles, and drove the bonds from 52 other starts, and found 0 paths. A path, or another reaction altogether, may exist.", "zero_point_terms": "They are harmonic, from the vibrations of 8 atoms at and around the reacting bonds, with all the others held. Each is for r²SCAN+rVV10's own states, and needn't suit a method whose value is between others.", "warnings": "The optimiser's points go through the program's interface for dynamics, which can warn of a trajectory's energy whenever the search jumps to an unrelated structure. A real change of electronic state at a given structure shows against its single point, and is then listed as a doubt."}, "known_errors": ["This sort of step hasn't been checked against measurements. Where 17 of our saddles' energies from the gas were set against experiments, mostly for small molecules on silicon and metals, r²SCAN+rVV10 was off by 0.38 eV on average (70% of their mean size), and too low in 16. On the same structures the error was 0.30 eV (55%) in rev-vdW-DF2, 0.28 eV (51%) in RPBE.", "In 97 random steps of this kind, searched with one potential, a second search with twice the tries found a path more than 0.1 eV lower, or one with no barrier, in 16, where barriers averaged 0.9 eV. Three slower ones hadn't ended, and neither search can find a mechanism that wasn't among its routes.", "On our structures, mostly of non-metals, VASP's single points repeated 133 of r²SCAN+rVV10's barriers to 0.008 eV on average (1% of their mean size), and 159 reaction energies to 0.012 eV (1%). A finer k-mesh moved such values by under 0.01 eV on average (under 1%), and by 0.17 eV at most.", "Energies are electronic ones, extrapolated to no smearing, with no zero-point, thermal or entropy terms and no spin–orbit coupling. They hold for this slab and coverage, and the slab's size wasn't varied for this case."], "reacting_bonds": {"where_the_product's_search_began": "at the grafted Hf", "bonds_to_form": ["Hf112–O116"], "bonds_to_break": ["Hf112–Cl114"]}, "outcome": "No path for this step was found, so the barrier is unknown. One search ended thus: “The search with the potential found no path.” The product is the lowest that a separate search with the potential found, relaxed by DFT.", "values": [{"quantity": "barrier", "definition": "No path was found.", "eV": null}, {"quantity": "reaction energy", "definition": "The energy of the products apart less that of the reactants apart. It's negative where the step releases energy.", "eV": {"r²SCAN+rVV10": 0.12, "HSE06-D3(BJ)": 0.3, "rev-vdW-DF2": -0.14, "RPBE": -0.15, "ωB97M-V": 0.37}, "agreement": "The slab's 4 methods with dispersion disagree on the sign, and span 0.51 eV, or 425% of r²SCAN+rVV10's value. RPBE, without dispersion, has the opposite sign to r²SCAN+rVV10.", "zero_point_term_to_add_eV": {"r²SCAN+rVV10": 0.02}}], "states": {"about": "All of these are r²SCAN+rVV10's, unless a key names another method. An atom's number is its place in the cell, and a bonded neighbour is any atom within about 1.3 times the sum of the covalent radii, which at a saddle can be a mere contact. Stiff vibrations are the harmonic ones above 1300 cm⁻¹, of the atoms around the reacting bonds alone. Atoms' moments are Hirshfeld's. A slab's gap and edges are those of the whole thin slab at its k-points, surface states and underside included, so they aren't the material's own. The dipole is the whole cell's, and is positive where its positive end is on top.", "in_order": [{"state": "the surface before the step", "is": "a minimum", "lengths_Å": {"Hf112–Cl114": 2.36}, "stiff_vibrations_per_cm": [3567], "bonded_neighbours_Å": {"Hf112": "O98 1.92, O104 2.35, Cl113 2.33, Cl114 2.36, Cl115 2.38", "Cl114": "Hf112 2.36"}, "bader_charges_e": {"Hf112": 2.55, "Cl114": -0.65}, "gap_eV": {"r²SCAN+rVV10": 5.37, "HSE06-D3(BJ)": 6.35}, "band_edges_from_the_vacuum_eV": {"r²SCAN+rVV10": {"highest_filled": -8.23, "lowest_empty": -2.86}, "HSE06-D3(BJ)": {"highest_filled": -8.85, "lowest_empty": -2.5}}, "dipole_e_Å": -0.46}, {"state": "the arriving gas", "is": "an atom of O", "bonded_neighbours_Å": {"O116": "none"}, "bader_charges_e": {"O116": 0.0}, "moments_muB": {"molecule": 2.0, "O116": 2.0}}, {"state": "the surface after the step", "is": "a minimum", "lengths_Å": {"Hf112–O116": 1.97}, "stiff_vibrations_per_cm": [3733], "bonded_neighbours_Å": {"Hf112": "O98 1.92, O116 1.97, O104 2.29, Cl113 2.34, Cl115 2.38", "O116": "Hf112 1.97"}, "bader_charges_e": {"Hf112": 2.57, "O116": -0.76}, "moments_muB": {"cell": 1.0, "O116": 0.8, "Cl113": 0.15}, "gap_eV": {"r²SCAN+rVV10": 2.05, "HSE06-D3(BJ)": 3.29}, "band_edges_from_the_vacuum_eV": {"r²SCAN+rVV10": {"highest_filled": -8.42, "lowest_empty": -6.37}, "HSE06-D3(BJ)": {"highest_filled": -9.1, "lowest_empty": -5.81}}, "dipole_e_Å": -0.36}, {"state": "the leaving gas", "is": "an atom of Cl", "bonded_neighbours_Å": {"Cl114": "none"}, "bader_charges_e": {"Cl114": 0.0}, "moments_muB": {"molecule": 1.0, "Cl114": 1.0}}]}, "structures": {"about": "Positions in Å of the reacting groups and the atoms that hold them, with the vacuum along +z. The slab is periodic in its plane, so two bonded atoms may be printed a cell apart. The minima and saddles are r²SCAN+rVV10's.", "the surface before the step": "O98 1.65 11.21 13.82; O104 4.67 11.38 14.10; Hf112 2.71 11.56 15.38; Cl113 0.97 11.87 16.89; Cl114 3.60 9.60 16.33; Cl115 3.59 13.76 15.63", "the surface after the step": "O98 1.60 11.22 13.81; O104 4.77 11.65 14.17; Hf112 2.81 11.26 15.30; Cl113 1.65 10.14 17.00; Cl115 3.08 13.45 16.19; O116 3.97 9.67 15.43"}, "run_times": ["search for the lowest product with the learned potential PET-MAD and D3(BJ), 2 runs (116 to 117 atoms): 346 to 749 s each on 16 vCPUs (AMD EPYC, Intel Xeon).", "first guesses at the step's saddles with the learned potential PET-MAD and D3(BJ) (117 atoms): 359 s on 16 vCPUs (AMD EPYC).", "relaxations with a learned potential, and not DFT (115 atoms): 51 s on one shared H100.", "checks of the proposed structures with the learned potential PET-MAD and D3(BJ) (117 atoms): 31 s on 8 vCPUs (Intel Xeon).", "r²SCAN+rVV10 relaxation in our DFT code, with the learned potential PET-MAD choosing the steps, 13 runs (112 to 115 atoms): 25 to 914 s each on 16 vCPUs (AMD EPYC, AMD EPYC 9755, Intel Xeon, Intel Xeon 6975P-C).", "r²SCAN+rVV10 single point in our DFT code, with a search for lower electronic states, 13 runs (112 to 115 atoms): 40 to 317 s each on 16 vCPUs (AMD EPYC, AMD EPYC 9R45, Intel Xeon, Intel Xeon 6975P-C).", "r²SCAN+rVV10 relaxation of a molecule in our DFT code, with the learned potential PET-MAD choosing the steps, 3 runs (1 to 5 atoms): 17 to 76 s each on 8 vCPUs (AMD EPYC).", "r²SCAN+rVV10 single point of a molecule in our DFT code, with a search for lower electronic states, 3 runs (1 to 5 atoms): 25 to 132 s each on 8 vCPUs (AMD EPYC).", "search for the step's paths with the learned potential PET-MAD and D3(BJ) (116 atoms): 4,106 s on 16 vCPUs (AMD EPYC).", "rev-vdW-DF2 single point of a molecule in our DFT code, with a search for lower electronic states, 2 runs (1 atoms): 21 to 61 s each on 8 vCPUs (AMD EPYC).", "RPBE single point of a molecule in our DFT code, with a search for lower electronic states, 2 runs (1 atoms): 10 to 25 s each on 8 vCPUs (AMD EPYC).", "HSE06-D3(BJ) single point of a molecule in our DFT code, with a search for lower electronic states, 2 runs (1 atoms): 10 to 29 s each on 8 vCPUs (AMD EPYC).", "ωB97M-V single point of a molecule in our DFT code, with a search for lower electronic states, 2 runs (1 atoms): 20 to 355 s each on 8 vCPUs (AMD EPYC, Intel Xeon).", "rev-vdW-DF2 single point in our DFT code, with a search for lower electronic states, 4 runs (115 atoms): 59 to 116 s each on 16 vCPUs (Intel Xeon).", "RPBE single point in our DFT code, with a search for lower electronic states, 4 runs (115 atoms): 36 to 128 s each on 16 vCPUs (Intel Xeon).", "HSE06-D3(BJ) single point in our DFT code, with a search for lower electronic states (115 atoms): 14 s on one H200.", "ωB97M-V single point in our DFT code, with a search for lower electronic states (115 atoms): 35 s on one H200.", "HSE06-D3(BJ) single point in our DFT code, with a search for lower electronic states, 3 runs (115 atoms): 327 to 498 s each on 16 vCPUs (AMD EPYC, Intel Xeon).", "ωB97M-V single point in our DFT code, with a search for lower electronic states, 3 runs (115 atoms): 656 to 868 s each on 16 vCPUs (AMD EPYC).", "r²SCAN+rVV10 force constants by finite differences in our DFT code, 4 runs (115 atoms): 361 to 1,257 s each on 16 vCPUs (AMD EPYC, Intel Xeon).", "r²SCAN+rVV10 force constants by finite differences in our DFT code, 2 runs (1 atoms): 32 to 90 s each on 8 vCPUs (AMD EPYC).", "r²SCAN+rVV10 search for saddles and their ends in our DFT code, with the learned potential PET-MAD choosing the steps (116 atoms): 6,592 s on 16 vCPUs (AMD EPYC)."]}